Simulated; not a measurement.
{"material": "amorphous Si₀.₆Zr₀.₄O₂ on InAlAs₂", "family": "amorphous insulators on silicon, germanium and other cubic channels", "design": {"channel": "InAlAs2", "host": "Si", "guest": "Zr", "share": 0.4, "nitrogen": 0}, "what": "one periodic stack of amorphous Si₀.₆Zr₀.₄O₂ and InAlAs₂(001), with two interfaces", "formula": "Al24In24Zr20As40O112Si30", "method": "A stack is periodic, with two abrupt interfaces on InAlAs₂(001), and has no native oxide, interlayer, hydrogen or fixed charge. Both of the channel's faces end in Al and In. The insulator has just enough extra anions to take the electrons of the faces' cut bonds. The channel is an unstrained, ordered cell of eight atoms, and not a random alloy. The insulator was melted and quenched between the faces by the learned potential PET-MAD, with every mass set to 25 u, under restraints that keep the channel whole, its back bonds free of anions, the anions apart and the film unpolarised. Then r²SCAN relaxed it for up to about eight steps at one k-point, with the channel's inner planes held, and lined up the two sides by the potentials at their atoms. The insulator's edges are medians over 6 cells of the glass alone, which PET-MAD quenched and r²SCAN relaxed. They are from PBE0 with 1/ε∞ of exact exchange, in one snapshot of PET-MAD's zero-point and 300 K vibrations. The channel's edges are HSE06's at r²SCAN's lattice, with the valence edge raised as spin–orbit coupling raises r²SCAN's. The code is our DFT code, but for the channel's lattice and spin–orbit shift and the glass's ε∞, which are VASP's.", "check_against_measurements": {"summary": "This method failed its check, against internal photoemission from one group on 12 channels and photoemission from seven groups on silicon. Between channels, a change in the insulator's conduction edge over the channel's valence edge was 0.68 eV off (root mean square), where 0.5 was allowed and predicting no change gives 0.70. A change of insulator was 0.69 eV off for electrons, against 0.64, and 0.87 for holes, against 0.92. Without silica, both were about twice as far off as predicting no change. Against internal photoemission, the conduction edges of insulators other than silica lay 0.5 eV too low on silicon, on average, and 0.5 eV too high on germanium. Barriers for holes were 0.7 eV too high on average, and Al₂O₃'s and HfO₂'s on silicon 0.9 to 2.3 eV too high. Nine of the alloy channels weren't compared, SiGe among them. The channel's gap, which the barrier for electrons subtracts, is unchecked, as are the density, the permittivity and the bonds.", "properties": {}}, "caveats": ["The potential feels no long-range field, and it sets where the ions near the interface end up, and so the interface's dipole. Melting eight pairs again in r²SCAN moved their mean barriers by up to 0.7 eV, and the standard errors leave that out.", "A stack has a gap if r²SCAN gives it over 0.3 eV at its one k-point. The others are averaged in, and the mean is unsound if they are the majority.", "By our own rule, a cell is partly crystallised if its cations' strongest Bragg peak is over half a perfect crystal's. Glassy ones have 0.15 to 0.4 of it, and some lie between.", "The hybrid's gaps of these glasses can miss those of real films by about 2 eV either way. Silica's is 9.9 eV against a measured 8.9 (Afanas'ev and Stesmans, 2000)."], "this_stack": {"electron_barrier_ev": 2.635, "hole_barrier_ev": 3.75, "r2scan_gap_at_one_k_point_ev": 1.653}, "mean_of_all_stacks": {"electron_barrier_ev": 2.456, "hole_barrier_ev": 3.929, "percent_with_a_gap": 100.0}, "partly_crystallised": false, "strongest_bragg_peak_of_the_cations": 0.157, "mean_atom_of_the_channel_faces": {"bonds_to_insulator_anions": 2.312, "bonds_to_insulator_cations": 0.375, "bonds_along_the_face": 0.0, "share_with_under_four_bonds": 0.062}, "largest_force_left_ev_angstrom": 0.068, "quench_ps": 13.8, "structure_from_learned_potential": {"lattice_angstrom": [[11.771, 0.0, 0.0], [0.0, 11.771, 0.0], [0.0, 0.0, 33.395]], "sites_fractional": [["Al", 0.9635, 0.9991, 0.4376], ["In", 0.2314, 0.2602, 0.4484], ["Al", 0.9909, 0.4972, 0.4415], ["In", 0.219, 0.7332, 0.4167], ["Al", 0.5368, 0.0294, 0.4396], ["In", 0.7681, 0.2817, 0.4318], ["Al", 0.4275, 0.4816, 0.4612], ["In", 0.7652, 0.7718, 0.4503], ["As", 0.1104, 0.3744, 0.3952], ["As", 0.3834, 0.1349, 0.4037], ["As", 0.0885, 0.884, 0.3906], ["As", 0.3936, 0.617, 0.3984], ["As", 0.6006, 0.3902, 0.3996], ["As", 0.8882, 0.136, 0.3898], ["As", 0.6191, 0.8726, 0.3979], ["As", 0.8735, 0.627, 0.3993], ["Al", 0.0059, 0.2535, 0.3496], ["In", 0.2528, 0.0069, 0.3547], ["Al", 0.9872, 0.7408, 0.3512], ["In", 0.251, 0.497, 0.3527], ["Al", 0.5027, 0.255, 0.355], ["In", 0.7495, 0.9991, 0.3522], ["Al", 0.5039, 0.749, 0.3537], ["In", 0.744, 0.4987, 0.3539], ["As", 0.1142, 0.125, 0.3084], ["As", 0.3858, 0.375, 0.3084], ["As", 0.1142, 0.625, 0.3084], ["As", 0.3858, 0.875, 0.3084], ["As", 0.6142, 0.125, 0.3084], ["As", 0.8858, 0.375, 0.3084], ["As", 0.6142, 0.625, 0.3084], ["As", 0.8858, 0.875, 0.3084], ["Al", 0.0, 0.0, 0.2644], ["In", 0.25, 0.25, 0.2644], ["Al", 0.0, 0.5, 0.2644], ["In", 0.25, 0.75, 0.2644], ["Al", 0.5, 0.0, 0.2644], ["In", 0.75, 0.25, 0.2644], ["Al", 0.5, 0.5, 0.2644], ["In", 0.75, 0.75, 0.2644], ["As", 0.1142, 0.375, 0.2203], ["As", 0.3858, 0.125, 0.2203], ["As", 0.1142, 0.875, 0.2203], ["As", 0.3858, 0.625, 0.2203], ["As", 0.6142, 0.375, 0.2203], ["As", 0.8858, 0.125, 0.2203], ["As", 0.6142, 0.875, 0.2203], ["As", 0.8858, 0.625, 0.2203], ["Al", 0.0, 0.25, 0.1762], ["In", 0.25, 0.0, 0.1762], ["Al", 0.0, 0.75, 0.1762], ["In", 0.25, 0.5, 0.1762], ["Al", 0.5, 0.25, 0.1762], ["In", 0.75, 0.0, 0.1762], ["Al", 0.5, 0.75, 0.1762], ["In", 0.75, 0.5, 0.1762], ["As", 0.1142, 0.125, 0.1322], ["As", 0.3858, 0.375, 0.1322], ["As", 0.1142, 0.625, 0.1322], ["As", 0.3858, 0.875, 0.1322], ["As", 0.6142, 0.125, 0.1322], ["As", 0.8858, 0.375, 0.1322], ["As", 0.6142, 0.625, 0.1322], ["As", 0.8858, 0.875, 0.1322], ["Al", 0.0051, 0.0068, 0.0848], ["In", 0.2507, 0.2512, 0.0868], ["Al", 0.9964, 0.5058, 0.0903], ["In", 0.247, 0.7541, 0.0864], ["Al", 0.4987, 0.0027, 0.0907], ["In", 0.7593, 0.2429, 0.086], ["Al", 0.5029, 0.4953, 0.0883], ["In", 0.7521, 0.7481, 0.0904], ["As", 0.1204, 0.3951, 0.0472], ["As", 0.3972, 0.1287, 0.044], ["As", 0.1111, 0.877, 0.0399], ["As", 0.3957, 0.6268, 0.0457], ["As", 0.6099, 0.3625, 0.0429], ["As", 0.91, 0.1445, 0.0377], ["As", 0.6253, 0.8871, 0.052], ["As", 0.8938, 0.636, 0.0463], ["Al", 0.0029, 0.3159, 0.9945], ["In", 0.2678, 0.9961, 0.0029], ["Al", 0.9944, 0.7517, 0.9881], ["In", 0.2492, 0.5215, 0.0015], ["Al", 0.5553, 0.1918, 0.9976], ["In", 0.7763, 0.9886, 0.0062], ["Al", 0.4996, 0.7781, 0.0101], ["In", 0.7547, 0.497, 0.0121], ["Zr", 0.915, 0.7715, 0.547], ["O", 0.754, 0.2105, 0.5771], ["O", 0.4612, 0.9651, 0.6601], ["O", 0.0649, 0.6453, 0.5761], ["O", 0.1427, 0.6543, 0.979], ["O", 0.2851, 0.2384, 0.9127], ["Si", 0.204, 0.3843, 0.5847], ["O", 0.5887, 0.3883, 0.7988], ["Si", 0.5121, 0.4612, 0.6746], ["O", 0.2769, 0.7461, 0.582], ["O", 0.2517, 0.5152, 0.5787], ["Zr", 0.7032, 0.1635, 0.8527], ["Zr", 0.8403, 0.2631, 0.7601], ["O", 0.8924, 0.7458, 0.4918], ["O", 0.2987, 0.9369, 0.8575], ["O", 0.8316, 0.3379, 0.7013], ["O", 0.285, 0.7645, 0.9275], ["Si", 0.0713, 0.6366, 0.7057], ["O", 0.8514, 0.8804, 0.7088], ["Zr", 0.3602, 0.1185, 0.5705], ["Zr", 0.7058, 0.7921, 0.7324], ["Si", 0.5455, 0.864, 0.6492], ["Si", 0.8882, 0.5262, 0.9407], ["Si", 0.1597, 0.7127, 0.9343], ["Si", 0.5483, 0.4762, 0.5853], ["Si", 0.3322, 0.0102, 0.6667], ["O", 0.9117, 0.2387, 0.6313], ["Si", 0.7808, 0.9153, 0.6069], ["O", 0.7229, 0.2069, 0.7981], ["O", 0.475, 0.7754, 0.62], ["O", 0.7183, 0.857, 0.9231], ["O", 0.5012, 0.9517, 0.4819], ["Zr", 0.4489, 0.3341, 0.9116], ["O", 0.5933, 0.8042, 0.6889], ["O", 0.3885, 0.4169, 0.8524], ["Si", 0.0742, 0.5122, 0.8801], ["O", 0.6677, 0.0019, 0.8448], ["O", 0.6441, 0.7532, 0.5039], ["O", 0.9462, 0.4974, 0.8985], ["O", 0.0706, 0.391, 0.5718], ["O", 0.1396, 0.3968, 0.8917], ["O", 0.279, 0.465, 0.4719], ["O", 0.4718, 0.3989, 0.5554], ["Zr", 0.9416, 0.5123, 0.588], ["O", 0.8437, 0.6287, 0.5724], ["Si", 0.5098, 0.3072, 0.5202], ["O", 0.9349, 0.0307, 0.8208], ["Si", 0.8362, 0.7438, 0.8249], ["O", 0.5151, 0.6103, 0.8088], ["Si", 0.8726, 0.1606, 0.5935], ["O", 0.0465, 0.3371, 0.6827], ["O", 0.2865, 0.4222, 0.9508], ["O", 0.8969, 0.3857, 0.4591], ["O", 0.2379, 0.042, 0.5393], ["O", 0.968, 0.1663, 0.5578], ["O", 0.7684, 0.8609, 0.5628], ["O", 0.3199, 0.7238, 0.8393], ["O", 0.2936, 0.5301, 0.7708], ["O", 0.4886, 0.2518, 0.958], ["O", 0.0691, 0.0162, 0.4712], ["O", 0.2209, 0.3687, 0.6353], ["O", 0.4715, 0.1791, 0.5293], ["Si", 0.3605, 0.8512, 0.8269], ["Zr", 0.9257, 0.9705, 0.7654], ["Si", 0.3461, 0.4434, 0.7382], ["O", 0.3916, 0.3355, 0.7628], ["O", 0.0621, 0.8093, 0.9395], ["O", 0.9321, 0.9974, 0.9006], ["Si", 0.89, 0.7874, 0.675], ["O", 0.6946, 0.6324, 0.7506], ["Si", 0.1727, 0.5448, 0.484], ["O", 0.1581, 0.6952, 0.7358], ["O", 0.0731, 0.5278, 0.8324], ["O", 0.3911, 0.8603, 0.9873], ["Si", 0.6449, 0.5387, 0.9061], ["O", 0.249, 0.3837, 0.7096], ["O", 0.9064, 0.77, 0.8648], ["O", 0.9116, 0.4262, 0.9754], ["O", 0.8695, 0.8076, 0.7832], ["O", 0.658, 0.1143, 0.4508], ["Si", 0.9191, 0.3377, 0.6639], ["O", 0.4368, 0.9382, 0.5695], ["O", 0.0194, 0.9038, 0.5511], ["Zr", 0.4538, 0.2966, 0.8158], ["O", 0.0581, 0.4707, 0.4938], ["Si", 0.1966, 0.3334, 0.9298], ["O", 0.6675, 0.4098, 0.5936], ["O", 0.8325, 0.9692, 0.4625], ["O", 0.4864, 0.5, 0.628], ["O", 0.8691, 0.8302, 0.63], ["O", 0.6958, 0.032, 0.522], ["O", 0.459, 0.1956, 0.6132], ["O", 0.4621, 0.7536, 0.5391], ["Zr", 0.9604, 0.4988, 0.7889], ["O", 0.1295, 0.5481, 0.6741], ["O", 0.1126, 0.2326, 0.4949], ["O", 0.4286, 0.5181, 0.7085], ["O", 0.0941, 0.1192, 0.8683], ["O", 0.6502, 0.3231, 0.5198], ["O", 0.8623, 0.1844, 0.8714], ["O", 0.8536, 0.3927, 0.5505], ["O", 0.9165, 0.6535, 0.9544], ["Zr", 0.3647, 0.5719, 0.8224], ["Zr", 0.6656, 0.531, 0.8057], ["Zr", 0.2583, 0.091, 0.8763], ["O", 0.5036, 0.5812, 0.4871], ["O", 0.4598, 0.3447, 0.4773], ["Zr", 0.2119, 0.8554, 0.7384], ["O", 0.6423, 0.4896, 0.6839], ["O", 0.4844, 0.3292, 0.68], ["O", 0.6607, 0.1027, 0.9854], ["Si", 0.4024, 0.8042, 0.5799], ["O", 0.0829, 0.9466, 0.7525], ["O", 0.887, 0.8639, 0.9818], ["Zr", 0.972, 0.3092, 0.5097], ["O", 0.6516, 0.9064, 0.772], ["O", 0.342, 0.1206, 0.6959], ["Zr", 0.0805, 0.0457, 0.5282], ["O", 0.4904, 0.8567, 0.9171], ["O", 0.5861, 0.5902, 0.5613], ["O", 0.3227, 0.8733, 0.7808], ["O", 0.5368, 0.4724, 0.9237], ["O", 0.2686, 0.2738, 0.5701], ["Si", 0.6052, 0.7824, 0.9284], ["O", 0.8842, 0.1151, 0.7395], ["O", 0.8046, 0.6837, 0.6858], ["O", 0.139, 0.6199, 0.8997], ["O", 0.5591, 0.2515, 0.8712], ["O", 0.8974, 0.4652, 0.6449], ["O", 0.7949, 0.4474, 0.7662], ["O", 0.7473, 0.5194, 0.941], ["O", 0.1165, 0.6084, 0.4453], ["O", 0.5893, 0.7321, 0.9733], ["Zr", 0.8888, 0.8482, 0.9179], ["O", 0.9722, 0.3336, 0.7872], ["Si", 0.7287, 0.3344, 0.5594], ["O", 0.2594, 0.9076, 0.6854], ["Si", 0.2005, 0.639, 0.5653], ["Si", 0.7587, 0.0758, 0.4825], ["O", 0.3022, 0.994, 0.9368], ["O", 0.7017, 0.776, 0.8318], ["O", 0.9752, 0.5633, 0.7311], ["Si", 0.9602, 0.0863, 0.8646], ["O", 0.6135, 0.6708, 0.9004], ["O", 0.2822, 0.0682, 0.6261], ["Zr", 0.5805, 0.9116, 0.529], ["Zr", 0.3621, 0.2412, 0.655], ["Si", 0.5531, 0.6594, 0.5212], ["O", 0.2095, 0.6405, 0.5163], ["O", 0.8417, 0.1865, 0.4877], ["O", 0.0174, 0.7388, 0.679], ["Si", 0.3676, 0.8707, 0.9379], ["O", 0.8438, 0.6065, 0.8158], ["O", 0.1009, 0.2795, 0.9585], ["O", 0.6533, 0.9183, 0.6247], ["O", 0.3552, 0.1672, 0.8377], ["O", 0.6918, 0.493, 0.8645], ["Zr", 0.7829, 0.5242, 0.7096], ["Si", 0.1571, 0.4143, 0.6762], ["O", 0.4969, 0.8653, 0.829], ["O", 0.8446, 0.0358, 0.6095], ["Si", 0.6276, 0.8902, 0.8197]]}, "structure_after_r2scan": {"lattice_angstrom": [[11.771, 0.0, 0.0], [0.0, 11.771, 0.0], [0.0, 0.0, 33.395]], "sites_fractional": [["Al", 0.9626, 0.9962, 0.4356], ["In", 0.2315, 0.2546, 0.448], ["Al", 0.9923, 0.488, 0.4411], ["In", 0.2161, 0.7319, 0.4193], ["Al", 0.5372, 0.023, 0.4399], ["In", 0.7629, 0.2772, 0.4334], ["Al", 0.4324, 0.4705, 0.4566], ["In", 0.7682, 0.766, 0.4485], ["As", 0.1114, 0.3679, 0.3948], ["As", 0.3827, 0.1311, 0.4042], ["As", 0.0879, 0.8804, 0.3903], ["As", 0.3902, 0.6188, 0.3981], ["As", 0.5975, 0.3874, 0.4003], ["As", 0.884, 0.1367, 0.3898], ["As", 0.6194, 0.8683, 0.3979], ["As", 0.8755, 0.6222, 0.3992], ["Al", 0.0035, 0.2515, 0.3491], ["In", 0.2521, 0.005, 0.3546], ["Al", 0.9863, 0.7382, 0.3506], ["In", 0.2493, 0.4966, 0.3527], ["Al", 0.5006, 0.2526, 0.355], ["In", 0.7475, 0.9972, 0.3521], ["Al", 0.502, 0.7487, 0.3532], ["In", 0.7419, 0.4966, 0.3539], ["As", 0.1142, 0.125, 0.3084], ["As", 0.3858, 0.375, 0.3084], ["As", 0.1142, 0.625, 0.3084], ["As", 0.3858, 0.875, 0.3084], ["As", 0.6142, 0.125, 0.3084], ["As", 0.8858, 0.375, 0.3084], ["As", 0.6142, 0.625, 0.3084], ["As", 0.8858, 0.875, 0.3084], ["Al", 0.0, 0.0, 0.2644], ["In", 0.25, 0.25, 0.2644], ["Al", 0.0, 0.5, 0.2644], ["In", 0.25, 0.75, 0.2644], ["Al", 0.5, 0.0, 0.2644], ["In", 0.75, 0.25, 0.2644], ["Al", 0.5, 0.5, 0.2644], ["In", 0.75, 0.75, 0.2644], ["As", 0.1142, 0.375, 0.2203], ["As", 0.3858, 0.125, 0.2203], ["As", 0.1142, 0.875, 0.2203], ["As", 0.3858, 0.625, 0.2203], ["As", 0.6142, 0.375, 0.2203], ["As", 0.8858, 0.125, 0.2203], ["As", 0.6142, 0.875, 0.2203], ["As", 0.8858, 0.625, 0.2203], ["Al", 0.0, 0.25, 0.1762], ["In", 0.25, 0.0, 0.1762], ["Al", 0.0, 0.75, 0.1762], ["In", 0.25, 0.5, 0.1762], ["Al", 0.5, 0.25, 0.1762], ["In", 0.75, 0.0, 0.1762], ["Al", 0.5, 0.75, 0.1762], ["In", 0.75, 0.5, 0.1762], ["As", 0.1142, 0.125, 0.1322], ["As", 0.3858, 0.375, 0.1322], ["As", 0.1142, 0.625, 0.1322], ["As", 0.3858, 0.875, 0.1322], ["As", 0.6142, 0.125, 0.1322], ["As", 0.8858, 0.375, 0.1322], ["As", 0.6142, 0.625, 0.1322], ["As", 0.8858, 0.875, 0.1322], ["Al", 0.0052, 0.0041, 0.0849], ["In", 0.252, 0.249, 0.0872], ["Al", 0.9981, 0.5034, 0.0899], ["In", 0.2463, 0.753, 0.0866], ["Al", 0.4999, 0.0007, 0.09], ["In", 0.7578, 0.2434, 0.086], ["Al", 0.5025, 0.4936, 0.0882], ["In", 0.7517, 0.7485, 0.0903], ["As", 0.1171, 0.3867, 0.0467], ["As", 0.3958, 0.1256, 0.043], ["As", 0.1069, 0.8701, 0.039], ["As", 0.3898, 0.6208, 0.0454], ["As", 0.6043, 0.3566, 0.0419], ["As", 0.9073, 0.1403, 0.0379], ["As", 0.6228, 0.8823, 0.0499], ["As", 0.8917, 0.6328, 0.046], ["Al", 0.996, 0.307, 0.9947], ["In", 0.2653, 0.9898, 0.0029], ["Al", 0.9872, 0.7404, 0.9871], ["In", 0.2442, 0.5124, 0.0008], ["Al", 0.554, 0.1845, 0.996], ["In", 0.7753, 0.9846, 0.0048], ["Al", 0.4954, 0.7685, 0.01], ["In", 0.7478, 0.4959, 0.0132], ["Zr", 0.9129, 0.7593, 0.5476], ["O", 0.7508, 0.1991, 0.5754], ["O", 0.4499, 0.9496, 0.6621], ["O", 0.065, 0.6328, 0.5739], ["O", 0.131, 0.6414, 0.978], ["O", 0.2738, 0.2261, 0.9117], ["Si", 0.2003, 0.3724, 0.5882], ["O", 0.5745, 0.3662, 0.7973], ["Si", 0.4929, 0.4525, 0.672], ["O", 0.2772, 0.7312, 0.5805], ["O", 0.2498, 0.5007, 0.5792], ["Zr", 0.6891, 0.1513, 0.8512], ["Zr", 0.8338, 0.245, 0.7593], ["O", 0.8894, 0.7351, 0.4926], ["O", 0.2733, 0.9261, 0.8531], ["O", 0.8172, 0.3191, 0.7007], ["O", 0.2771, 0.7513, 0.9287], ["Si", 0.0538, 0.6218, 0.7031], ["O", 0.8308, 0.8667, 0.7096], ["Zr", 0.3673, 0.0904, 0.5667], ["Zr", 0.6904, 0.7746, 0.735], ["Si", 0.5377, 0.8527, 0.65], ["Si", 0.8793, 0.5152, 0.9408], ["Si", 0.1509, 0.7003, 0.9337], ["Si", 0.5468, 0.4665, 0.5841], ["Si", 0.3192, 0.9952, 0.6639], ["O", 0.9034, 0.219, 0.6316], ["Si", 0.7702, 0.9019, 0.6071], ["O", 0.7153, 0.188, 0.796], ["O", 0.4719, 0.7638, 0.6195], ["O", 0.7083, 0.8386, 0.9224], ["O", 0.5065, 0.943, 0.4823], ["Zr", 0.4381, 0.3176, 0.9103], ["O", 0.5858, 0.7897, 0.6889], ["O", 0.3747, 0.4004, 0.8518], ["Si", 0.0641, 0.5005, 0.8797], ["O", 0.6541, 0.9899, 0.8436], ["O", 0.6445, 0.7396, 0.5014], ["O", 0.937, 0.486, 0.8986], ["O", 0.0694, 0.3762, 0.5727], ["O", 0.131, 0.3856, 0.8908], ["O", 0.2815, 0.4528, 0.4678], ["O", 0.4687, 0.3885, 0.5547], ["Zr", 0.941, 0.5005, 0.5897], ["O", 0.8441, 0.6163, 0.5741], ["Si", 0.5085, 0.2995, 0.5189], ["O", 0.9266, 0.0135, 0.8206], ["Si", 0.8185, 0.7295, 0.8251], ["O", 0.5128, 0.5977, 0.8121], ["Si", 0.8672, 0.1461, 0.5923], ["O", 0.0327, 0.3212, 0.6825], ["O", 0.2783, 0.4106, 0.9497], ["O", 0.8965, 0.3793, 0.4597], ["O", 0.2383, 0.0341, 0.5344], ["O", 0.9655, 0.1542, 0.5577], ["O", 0.7591, 0.8431, 0.5635], ["O", 0.3098, 0.7115, 0.8432], ["O", 0.2974, 0.5362, 0.7736], ["O", 0.4808, 0.2334, 0.9559], ["O", 0.0637, 0.0112, 0.471], ["O", 0.211, 0.3646, 0.6389], ["O", 0.4682, 0.1714, 0.527], ["Si", 0.344, 0.8363, 0.8268], ["Zr", 0.9163, 0.9527, 0.7656], ["Si", 0.3283, 0.4463, 0.7389], ["O", 0.3718, 0.3326, 0.7607], ["O", 0.0536, 0.797, 0.9378], ["O", 0.9172, 0.9844, 0.9004], ["Si", 0.8718, 0.7742, 0.6764], ["O", 0.6785, 0.6112, 0.7502], ["Si", 0.1765, 0.5317, 0.4823], ["O", 0.1561, 0.6681, 0.7296], ["O", 0.0583, 0.5159, 0.832], ["O", 0.3869, 0.8524, 0.9872], ["Si", 0.6359, 0.5197, 0.906], ["O", 0.2102, 0.4085, 0.7168], ["O", 0.8946, 0.7569, 0.8634], ["O", 0.9059, 0.4193, 0.9762], ["O", 0.8462, 0.7929, 0.7824], ["O", 0.658, 0.1085, 0.4512], ["Si", 0.9053, 0.3199, 0.6636], ["O", 0.4383, 0.921, 0.567], ["O", 0.0152, 0.8934, 0.5505], ["Zr", 0.4326, 0.2822, 0.8133], ["O", 0.0626, 0.4581, 0.4931], ["Si", 0.1873, 0.3226, 0.9292], ["O", 0.6626, 0.396, 0.5937], ["O", 0.8318, 0.961, 0.46], ["O", 0.4826, 0.4996, 0.6254], ["O", 0.8556, 0.8174, 0.6312], ["O", 0.7009, 0.0168, 0.5211], ["O", 0.4631, 0.1628, 0.6104], ["O", 0.4642, 0.7367, 0.5383], ["Zr", 0.9475, 0.4849, 0.7885], ["O", 0.0933, 0.5359, 0.6667], ["O", 0.1135, 0.2252, 0.4954], ["O", 0.4087, 0.5104, 0.7053], ["O", 0.0797, 0.1082, 0.8686], ["O", 0.6492, 0.3159, 0.5191], ["O", 0.849, 0.171, 0.8694], ["O", 0.8524, 0.3833, 0.5511], ["O", 0.9049, 0.6446, 0.9531], ["Zr", 0.3619, 0.5619, 0.8265], ["Zr", 0.6541, 0.507, 0.8059], ["Zr", 0.2439, 0.0774, 0.8759], ["O", 0.504, 0.5687, 0.4848], ["O", 0.4603, 0.3353, 0.4759], ["Zr", 0.2037, 0.83, 0.7361], ["O", 0.6235, 0.4694, 0.6847], ["O", 0.455, 0.3227, 0.6726], ["O", 0.6624, 0.0997, 0.9827], ["Si", 0.403, 0.7879, 0.5786], ["O", 0.0705, 0.9119, 0.753], ["O", 0.8817, 0.8545, 0.9807], ["Zr", 0.9723, 0.3004, 0.5095], ["O", 0.6265, 0.8885, 0.7721], ["O", 0.3195, 0.1139, 0.6886], ["Zr", 0.0776, 0.0352, 0.5278], ["O", 0.4817, 0.8381, 0.9165], ["O", 0.5912, 0.5755, 0.5585], ["O", 0.3127, 0.8446, 0.7794], ["O", 0.5265, 0.4553, 0.9233], ["O", 0.2727, 0.259, 0.5804], ["Si", 0.5959, 0.7633, 0.928], ["O", 0.8844, 0.0982, 0.7389], ["O", 0.7918, 0.6658, 0.6861], ["O", 0.1312, 0.608, 0.8986], ["O", 0.5418, 0.2354, 0.8681], ["O", 0.8804, 0.4452, 0.6437], ["O", 0.7842, 0.4286, 0.7658], ["O", 0.739, 0.5051, 0.9404], ["O", 0.1162, 0.5995, 0.4452], ["O", 0.5808, 0.7146, 0.973], ["Zr", 0.8783, 0.833, 0.9176], ["O", 0.9635, 0.3205, 0.786], ["Si", 0.7271, 0.3248, 0.5592], ["O", 0.2451, 0.8958, 0.6843], ["Si", 0.2006, 0.6238, 0.5641], ["Si", 0.7601, 0.0665, 0.4817], ["O", 0.297, 0.9806, 0.9344], ["O", 0.6857, 0.7649, 0.8329], ["O", 0.9614, 0.5502, 0.7305], ["Si", 0.9467, 0.0722, 0.8645], ["O", 0.6044, 0.6519, 0.8997], ["O", 0.2783, 0.0382, 0.6198], ["Zr", 0.5876, 0.8939, 0.5281], ["Zr", 0.3497, 0.2235, 0.6443], ["Si", 0.5548, 0.6448, 0.5189], ["O", 0.2166, 0.6234, 0.5154], ["O", 0.8425, 0.1775, 0.4876], ["O", 0.0016, 0.7328, 0.6811], ["Si", 0.3608, 0.8574, 0.9382], ["O", 0.8269, 0.5925, 0.8153], ["O", 0.0913, 0.2699, 0.9579], ["O", 0.6437, 0.9108, 0.6253], ["O", 0.337, 0.1532, 0.8355], ["O", 0.6816, 0.4698, 0.8645], ["Zr", 0.7652, 0.5063, 0.7094], ["Si", 0.1368, 0.4078, 0.6773], ["O", 0.4789, 0.8579, 0.8311], ["O", 0.8376, 0.0203, 0.607], ["Si", 0.6098, 0.877, 0.8204]]}, "definitions": "The barrier for holes is the channel's valence edge less the insulator's, and that for electrons is the insulator's conduction edge less the channel's. By our own rule, the glass's valence edge passes over one filled level for every 20 anions, which in oxides usually puts it 0.2 to 0.7 eV under the highest, and with nitrogen can put it further. Its conduction edge passes over up to as many empty levels that are spread over fewer than ten atoms.", "run_times": ["r²SCAN and HSE06 on the channel's crystal in our DFT code (8 atoms): 322 s on 16 vCPUs (Intel Xeon).", "melt, quench and vibrations of the glass with PET-MAD, 6 runs (105 atoms): 914 to 1,838 s each on 4 vCPUs (AMD EPYC, Intel Xeon).", "r²SCAN relaxation of the glass in our DFT code, 6 runs (105 atoms): 167 to 313 s each on 16 vCPUs (AMD EPYC).", "levels of the glass in our DFT code, once with HSE06 and twice with dielectric-dependent PBE0, 6 runs (105 atoms): 193 to 270 s each on 16 vCPUs (AMD EPYC).", "melt and quench of the insulator on the channel with PET-MAD, 10 runs (250 atoms): 1,016 to 1,370 s each on 16 vCPUs (AMD EPYC).", "r²SCAN relaxation of the stack in our DFT code, 10 runs (250 atoms): 243 to 719 s each on 16 vCPUs (AMD EPYC, Intel Xeon)."]}